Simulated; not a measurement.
{"material": "AlN with Gd on 8.33% of the cation sites, as a (0001) film at -1% biaxial strain", "series": ["AlN with 4 X on cation sites, in a cell of 48 formula units, as a film at -1% strain: the element X changes", "AlN with 4 Gd on cation sites, in a cell of 48 formula units, as a film: the strain changes", "AlN with n Gd on cation sites, in a cell of 48 formula units, as a film at -1% strain: the number n changes"], "method": "Plane-wave PAW DFT in our DFT code, with static nuclei, in a neutral periodic cell of 48 formula units, Al44Gd4N48. Structures were searched with the learned potential PET-MAD, which also proposed the steps, and relaxed on r²SCAN+rVV10's forces at the k-point (¼, ¼, ¼). Values in r²SCAN, PBEsol and LDA are each relaxed again in that functional, on its own lattice, and HSE06's are single points on the r²SCAN+rVV10 structures. Energies, gaps and charges are taken on four k-points that include Γ, after a search for lower electronic states, which also tries spin in the main method, and in the others if the gap is narrow. A gap is between the last filled and the first empty level there, a defect's included. The smooth cutoff is centred at 570 eV, or 510 eV in HSE06. The film is a bulk cell with no surfaces, whose plane is held at this strain from the same composition's stress-free wurtzite phase (positive is tensile). Its height is free. The cations are in one fixed quasi-random arrangement. The 4f shell of Gd is held in the core. Coordinations are Hoppe's effective ones, with their weighted bond lengths. The layered structure is the wurtzite's own cell, relaxed with each column's mean buckling held at zero, so it needn't be a minimum. Two cells' levels are lined up by the mean electrostatic potential at their N atoms. There is no vibrational, surface or interface energy.", "known_errors": ["The checks against measurements give mean differences, for r²SCAN+rVV10 unless another method is named. Our marks were set beforehand. A value's is in brackets, and changes between compositions or stresses have to be within 50% of their size, with 80% going the right way.", "The lattice constant a, against AlScN and GaScN films: 0.8% off on 13 values (mark 1%); the changes are 31% off; 9 of 9 go the right way. This met our marks.", "The ratio c/a, against AlScN, AlBN, GaScN and ZnMgO films: 0.9% off on 20 values (mark 1.5%); the changes are 33% off; 12 of 12 go the right way. This met our marks.", "The HSE06 gap, against AlScN, AlBN, AlYN and ZnMgO films: 12% off on 13 values (mark 10%); the changes are 39% off; 7 of 8 go the right way. This missed our marks.", "The dopant's share past which rock salt is lower than wurtzite, against where it first appears in films: 33% off on 4 values (mark 25%). This missed our marks. It's 49% against 35 to 40% in AlScN, 37% against 58% in ZnMgO, and 19% against 30% in AlCrN.", "Other dopants weren't checked, nor the effects of vacancies or strain.", "VASP's r²SCAN+rVV10 differs by 1% on 7 energies (of 339 meV per formula unit on average).", "In undoped crystals, on 33 energies (of 350 meV per formula unit on average), the differences from the RPA are 3% for r²SCAN+rVV10, 5% for r²SCAN, 9% for PBEsol, 6% for LDA and 4% for HSE06.", "A doped cell's stress-free phases are searched twice, the second time harder. So a lower form may remain.", "Another quasi-random arrangement of the dopants changed 36 energies between phases by 5% on average, and 27 meV per formula unit at most."], "energy_over_the_wurtzite_phase_meV_per_formula_unit": {"layered hexagonal (held flat)": {"r²SCAN+rVV10": 500.7, "r²SCAN": 501.9, "PBEsol": 459.1, "LDA": 472.1, "HSE06": 495.0, "methods_agree_on_the_sign": "yes"}}, "lowest_of_these": {"r²SCAN+rVV10": "wurtzite", "r²SCAN": "wurtzite", "PBEsol": "wurtzite", "LDA": "wurtzite", "HSE06": "wurtzite"}, "changes": {"from": "AlN with Gd on 8.33% of the cation sites, as a (0001) film at 0% biaxial strain", "the layered hexagonal (held flat) phase's energy over the wurtzite phase's, in meV per formula unit": {"r²SCAN+rVV10": 75.9, "r²SCAN": 73.6, "PBEsol": 75.4, "LDA": 79.1, "HSE06": 74.5, "methods_agree_on_the_sign": "yes"}, "the wurtzite phase's gap, in eV": {"r²SCAN+rVV10": 0.06, "r²SCAN": 0.06, "PBEsol": 0.06, "LDA": 0.05, "HSE06": 0.08, "methods_agree_on_the_sign": "yes"}, "the wurtzite phase's last filled and first empty levels, in eV": {"HSE06": [0.0, 0.07]}}, "phases": {"wurtzite": {"search": "PET-MAD relaxed 17 starts, of which 17 kept this phase, and r²SCAN+rVV10 refined 1.", "r²SCAN+rVV10": {"a_A": 3.137, "c_A": 5.069, "c_over_a": 1.616, "mean_u": 0.3807, "least_and_most_buckling_of_a_column_A": [0.42, 0.68], "volume_per_cation_site_A3": 21.6, "by_element": {"Al": {"coordination": 4.0, "bond_A": 1.891, "bader_charge_e": 2.5}, "Gd": {"coordination": 4.0, "bond_A": 2.207, "bader_charge_e": 1.86}, "N": {"coordination": 3.8, "bond_A": 1.898, "bader_charge_e": -2.44}}, "mean_stress_in_the_plane_GPa": -4.3}, "r²SCAN": {"a_A": 3.141, "c_A": 5.076}, "PBEsol": {"a_A": 3.144, "c_A": 5.076}, "LDA": {"a_A": 3.12, "c_A": 5.036}, "gap_eV": {"r²SCAN+rVV10": 4.13, "r²SCAN": 4.15, "PBEsol": 3.45, "LDA": 3.66, "HSE06": 4.9}}, "layered hexagonal (held flat)": {"r²SCAN+rVV10": {"a_A": 3.137, "c_A": 4.633, "c_over_a": 1.477, "mean_u": 0.5, "least_and_most_buckling_of_a_column_A": [0.0, 0.0], "volume_per_cation_site_A3": 19.74, "by_element": {"Al": {"coordination": 3.3, "bond_A": 1.805, "bader_charge_e": 2.52}, "Gd": {"coordination": 4.2, "bond_A": 2.156, "bader_charge_e": 1.83}, "N": {"coordination": 3.1, "bond_A": 1.808, "bader_charge_e": -2.46}}, "mean_stress_in_the_plane_GPa": -36.3}, "r²SCAN": {"a_A": 3.141, "c_A": 4.666}, "PBEsol": {"a_A": 3.144, "c_A": 4.607}, "LDA": {"a_A": 3.12, "c_A": 4.55}, "gap_eV": {"r²SCAN+rVV10": 2.97, "r²SCAN": 3.05, "PBEsol": 2.47, "LDA": 2.4, "HSE06": 3.67}, "last_filled_and_first_empty_levels'_shifts_from_the_wurtzite_phase_eV": {"HSE06": [1.1, -0.13]}}}, "r²SCAN+rVV10_structure_of_the_wurtzite_phase": {"cell_A": [[9.411, 0.0, 0.0], [0.0, 10.867, 0.0], [0.0, 0.0, 10.139]], "fractional_positions": {"Al": "0.9983 0.0028 0.0001; 0.1644 0.2508 0.9988; 0.0018 0.1673 0.2500; 0.1569 0.4151 0.2456; 0.9931 0.9990 0.4998; 0.1585 0.2523 0.4987; 0.9994 0.1669 0.7488; 0.1606 0.4181 0.7559; 0.9975 0.5011 0.9998; 0.1635 0.7497 0.0012; 0.0033 0.6679 0.2494; 0.1590 0.9163 0.2440; 0.9920 0.4979 0.5010; 0.1579 0.7547 0.4992; 0.0015 0.6651 0.7499; 0.1606 0.9154 0.7584; 0.3319 0.0005 0.0010; 0.5008 0.2460 0.0085; 0.3290 0.1732 0.2454; 0.5080 0.4073 0.2458; 0.5081 0.2441 0.4914; 0.3300 0.1597 0.7553; 0.3299 0.5029 0.0114; 0.4956 0.7528 0.9935; 0.3277 0.6802 0.2471; 0.5014 0.9212 0.2420; 0.5065 0.7545 0.5090; 0.3260 0.6725 0.7547; 0.5013 0.9168 0.7580; 0.6692 0.0010 0.9987; 0.8338 0.2492 0.9992; 0.6713 0.1628 0.2492; 0.8374 0.4100 0.2511; 0.6761 0.9956 0.4982; 0.8334 0.2480 0.4987; 0.6683 0.1571 0.7465; 0.8397 0.4149 0.7514; 0.6706 0.4967 0.0036; 0.8393 0.7538 0.9951; 0.8401 0.9216 0.2486; 0.6798 0.4973 0.5059; 0.8369 0.7504 0.5086; 0.6723 0.6698 0.7504; 0.8364 0.9174 0.7508", "Gd": "0.3349 0.0000 0.4946; 0.4997 0.4078 0.7537; 0.3307 0.5027 0.4815; 0.6656 0.6717 0.2505", "N": "0.0004 0.0064 0.1862; 0.1634 0.2519 0.1845; 0.9980 0.1629 0.4402; 0.1352 0.4068 0.4281; 0.0004 0.0016 0.6897; 0.1676 0.2507 0.6910; 0.9997 0.1675 0.9368; 0.1653 0.4177 0.9456; 0.9958 0.5026 0.1869; 0.1626 0.7507 0.1866; 0.9975 0.6628 0.4407; 0.1391 0.9100 0.4280; 0.9999 0.4990 0.6902; 0.1622 0.7542 0.6895; 0.0010 0.6653 0.9368; 0.1631 0.9164 0.9464; 0.3294 0.0043 0.1962; 0.5025 0.2415 0.1926; 0.3298 0.1951 0.4282; 0.5311 0.4059 0.4366; 0.3288 0.9933 0.7158; 0.4976 0.2166 0.6752; 0.3331 0.1689 0.9437; 0.4965 0.4160 0.9717; 0.3327 0.5031 0.2074; 0.4766 0.7646 0.1738; 0.3343 0.7018 0.4330; 0.5296 0.9062 0.4261; 0.3113 0.5119 0.7001; 0.4984 0.7509 0.6985; 0.3295 0.6671 0.9423; 0.5019 0.9203 0.9432; 0.6713 0.9995 0.1855; 0.8364 0.2462 0.1886; 0.6730 0.1592 0.4368; 0.8348 0.4126 0.4392; 0.6691 0.9926 0.6885; 0.8314 0.2485 0.6888; 0.6660 0.1678 0.9370; 0.8346 0.4145 0.9387; 0.6734 0.4794 0.1854; 0.8577 0.7639 0.1792; 0.6694 0.6646 0.4700; 0.8356 0.9123 0.4387; 0.6891 0.5079 0.6907; 0.8391 0.7531 0.6959; 0.6677 0.6667 0.9457; 0.8343 0.9199 0.9371"}}, "run_times": ["one phase's search with PET-MAD, and its r²SCAN+rVV10 relaxations in our DFT code (96 atoms): 149 s on 4 vCPUs (AMD EPYC).", "one phase's search with PET-MAD, and its r²SCAN+rVV10 relaxations in our DFT code (96 atoms): 120 s on 8 vCPUs (AMD EPYC).", "one phase's r²SCAN+rVV10 relaxations in our DFT code as a clamped film, with starts and steps from PET-MAD (96 atoms): 98 s on 8 vCPUs (AMD EPYC).", "one route's r²SCAN+rVV10 relaxations and elastic bands in our DFT code, with starts and steps from PET-MAD (96 atoms): 802 s on 8 vCPUs (AMD EPYC).", "r²SCAN+rVV10 single points in our DFT code, with a search for lower electronic states and Bader charges (96 atoms): 405 s on 8 vCPUs (AMD EPYC).", "the phases, bands and saddle relaxed again in r²SCAN, in our DFT code, with steps from PET-MAD (96 atoms): 645 s on 8 vCPUs (AMD EPYC).", "r²SCAN single points in our DFT code, with a search for lower electronic states (96 atoms): 163 s on 8 vCPUs (AMD EPYC).", "the phases, bands and saddle relaxed again in PBEsol, in our DFT code, with steps from PET-MAD (96 atoms): 394 s on 8 vCPUs (AMD EPYC).", "PBEsol single points in our DFT code, with a search for lower electronic states (96 atoms): 68 s on 8 vCPUs (AMD EPYC).", "the phases, bands and saddle relaxed again in LDA, in our DFT code, with steps from PET-MAD (96 atoms): 605 s on 8 vCPUs (AMD EPYC).", "LDA single points in our DFT code, with a search for lower electronic states (96 atoms): 96 s on 8 vCPUs (Intel Xeon).", "HSE06 single points in our DFT code, with a search for lower electronic states (96 atoms): 23 s on one H100."]}